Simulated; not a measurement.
{"series": "A free film of polar orthorhombic (Pca2₁) HfO2 with (011) faces, 8 layers of cations thick, at its crystal's own lattice, with n × (NH3 taken up) on each face of the cell", "what_changes": "the number n", "about": "These values are gathered from the members' own records, and the series may have further members that aren't given here. A pair of members is compared in the methods that have both. The methods disagree on it if two put it in opposite orders, each by more than any stated margin, and it's otherwise too close to tell if one is within that margin. Signs are counted likewise. A percentage is null where the mean size is within the margin. Agreement between methods doesn't show that they're right.", "quantities": [{"quantity": "the film's energy over the compound's usual crystal, against free NH3 at 0 K, in meV per cation", "methods_and_checks": ["Single points, in VASP unless another code is named, on r²SCAN+rVV10 structures that the learned potential PET-MAD searched, at 0 K with static nuclei. One-shot HSE06 is HSE06's energy and levels on r²SCAN+rVV10's orbitals, without self-consistency. r²SCAN+rVV10's adsorption energies of water, with no vibrations, against 10 heats measured on oxides' powders: 39% off on average (our mark is 25%), and 10 are too large in size; the changes between them are 59% off (mark 50%), and 26 of 33 go the right way. This missed our marks. r²SCAN+rVV10's adsorption energies of water and ammonia, with no vibrations, against 6 from thermal desorption off single faces of TiO2 and MgO: 24% off on average (our mark is 25%), and 5 are too large in size; the changes between them are 40% off (mark 50%), and 6 of 6 go the right way. This met our marks. r²SCAN+rVV10's surface energies with water, against 7 measured on powders: 62% off on average (our mark is 25%), and 0 are too large in size; the changes between them are 92% off (mark 50%), and 13 of 17 go the right way. This missed our marks. A search with twice the effort, from another seed, found a lower form, by over 0.02 J/m², in 3 of 34 films with an ending or moved ions that keep their phase. The largest gain was 0.09 J/m², or 8% of their mean surface energy. The records give the forms so found, but a film with no such start may have missed as much."], "members": [{"member": "n = 1", "note": "A film that we count as having left this phase is 0.27 J/m² lower in r²SCAN+rVV10. Its faces have over 11 μC/cm² of uncancelled charge. Any faces with which it leaves its phase are passed over, so its faces needn't be those that it has at other thicknesses. The bare film that its change counts from is only metastable, 0.36 J/m² over one that has left the phase, in r²SCAN+rVV10.", "r²SCAN+rVV10": 480.9, "r²SCAN": 439.9, "PBEsol": 407.1, "LDA": 418.2, "one-shot HSE06": 417.6}, {"member": "n = 3", "note": "A film that we count as having left this phase is 0.01 J/m² lower in r²SCAN+rVV10. Its faces have over 11 μC/cm² of uncancelled charge. The bare film that its change counts from is only metastable, 0.36 J/m² over one that has left the phase, in r²SCAN+rVV10. Some of its molecules are on no cation, and its levels depend on how those are turned, so they aren't compared.", "r²SCAN+rVV10": 219.4, "r²SCAN": 222.8, "PBEsol": 182.7, "LDA": 103.1, "one-shot HSE06": 242.0}], "agreement": {"margin": 3.0, "all methods": {"on_each_member's_sign": {"agree": 2, "disagree": 0}, "on_each_pair's_order": {"agree": 1, "disagree": 0}}, "r²SCAN against r²SCAN+rVV10": {"on_each_member's_sign": {"agree": 2, "disagree": 0}, "on_each_pair's_order": {"agree": 1, "disagree": 0}, "mean_difference": -18.8, "mean_absolute_difference_as_percent_of_the_mean_size": 6.3, "mean_absolute_difference_in_changes_between_members_as_percent_of_their_mean_size": 17.0}, "PBEsol against r²SCAN+rVV10": {"on_each_member's_sign": {"agree": 2, "disagree": 0}, "on_each_pair's_order": {"agree": 1, "disagree": 0}, "mean_difference": -55.2, "mean_absolute_difference_as_percent_of_the_mean_size": 15.8, "mean_absolute_difference_in_changes_between_members_as_percent_of_their_mean_size": 14.2}, "LDA against r²SCAN+rVV10": {"on_each_member's_sign": {"agree": 2, "disagree": 0}, "on_each_pair's_order": {"agree": 1, "disagree": 0}, "mean_difference": -89.5, "mean_absolute_difference_as_percent_of_the_mean_size": 25.6, "mean_absolute_difference_in_changes_between_members_as_percent_of_their_mean_size": 20.5}, "one-shot HSE06 against r²SCAN+rVV10": {"on_each_member's_sign": {"agree": 2, "disagree": 0}, "on_each_pair's_order": {"agree": 1, "disagree": 0}, "mean_difference": -20.3, "mean_absolute_difference_as_percent_of_the_mean_size": 12.3, "mean_absolute_difference_in_changes_between_members_as_percent_of_their_mean_size": 32.8}}}, {"quantity": "the energy of the change from the bare film, against free NH3 at 0 K, in eV for each (NH3 taken up)", "methods_and_checks": ["Single points, in VASP unless another code is named, on r²SCAN+rVV10 structures that the learned potential PET-MAD searched, at 0 K with static nuclei. One-shot HSE06 is HSE06's energy and levels on r²SCAN+rVV10's orbitals, without self-consistency. r²SCAN+rVV10's adsorption energies of water, with no vibrations, against 10 heats measured on oxides' powders: 39% off on average (our mark is 25%), and 10 are too large in size; the changes between them are 59% off (mark 50%), and 26 of 33 go the right way. This missed our marks. r²SCAN+rVV10's adsorption energies of water and ammonia, with no vibrations, against 6 from thermal desorption off single faces of TiO2 and MgO: 24% off on average (our mark is 25%), and 5 are too large in size; the changes between them are 40% off (mark 50%), and 6 of 6 go the right way. This met our marks. r²SCAN+rVV10's surface energies with water, against 7 measured on powders: 62% off on average (our mark is 25%), and 0 are too large in size; the changes between them are 92% off (mark 50%), and 13 of 17 go the right way. This missed our marks. A search with twice the effort, from another seed, found a lower form, by over 0.02 J/m², in 3 of 34 films with an ending or moved ions that keep their phase. The largest gain was 0.09 J/m², or 8% of their mean surface energy. The records give the forms so found, but a film with no such start may have missed as much."], "members": [{"member": "n = 1", "note": "A film that we count as having left this phase is 0.27 J/m² lower in r²SCAN+rVV10. Its faces have over 11 μC/cm² of uncancelled charge. Any faces with which it leaves its phase are passed over, so its faces needn't be those that it has at other thicknesses. The bare film that its change counts from is only metastable, 0.36 J/m² over one that has left the phase, in r²SCAN+rVV10.", "r²SCAN+rVV10": -1.509, "r²SCAN": -1.351, "PBEsol": -1.287, "LDA": -1.632, "one-shot HSE06": -1.246}, {"member": "n = 3", "note": "A film that we count as having left this phase is 0.01 J/m² lower in r²SCAN+rVV10. Its faces have over 11 μC/cm² of uncancelled charge. The bare film that its change counts from is only metastable, 0.36 J/m² over one that has left the phase, in r²SCAN+rVV10. Some of its molecules are on no cation, and its levels depend on how those are turned, so they aren't compared.", "r²SCAN+rVV10": -1.2, "r²SCAN": -1.029, "PBEsol": -1.027, "LDA": -1.384, "one-shot HSE06": -0.884}], "agreement": {"margin": 0.03, "all methods": {"on_each_member's_sign": {"agree": 2, "disagree": 0}, "on_each_pair's_order": {"agree": 1, "disagree": 0}}, "r²SCAN against r²SCAN+rVV10": {"on_each_member's_sign": {"agree": 2, "disagree": 0}, "on_each_pair's_order": {"agree": 1, "disagree": 0}, "mean_difference": 0.164, "mean_absolute_difference_as_percent_of_the_mean_size": 12.1, "mean_absolute_difference_in_changes_between_members_as_percent_of_their_mean_size": 4.2}, "PBEsol against r²SCAN+rVV10": {"on_each_member's_sign": {"agree": 2, "disagree": 0}, "on_each_pair's_order": {"agree": 1, "disagree": 0}, "mean_difference": 0.198, "mean_absolute_difference_as_percent_of_the_mean_size": 14.6, "mean_absolute_difference_in_changes_between_members_as_percent_of_their_mean_size": 15.9}, "LDA against r²SCAN+rVV10": {"on_each_member's_sign": {"agree": 2, "disagree": 0}, "on_each_pair's_order": {"agree": 1, "disagree": 0}, "mean_difference": -0.153, "mean_absolute_difference_as_percent_of_the_mean_size": 11.3, "mean_absolute_difference_in_changes_between_members_as_percent_of_their_mean_size": 19.7}, "one-shot HSE06 against r²SCAN+rVV10": {"on_each_member's_sign": {"agree": 2, "disagree": 0}, "on_each_pair's_order": {"agree": 1, "disagree": 0}, "mean_difference": 0.289, "mean_absolute_difference_as_percent_of_the_mean_size": 21.4, "mean_absolute_difference_in_changes_between_members_as_percent_of_their_mean_size": 17.2}}}, {"quantity": "the polar shift in the film's middle, as a percentage of the crystal's", "methods_and_checks": ["Single points, in VASP unless another code is named, on r²SCAN+rVV10 structures that the learned potential PET-MAD searched, at 0 K with static nuclei. One-shot HSE06 is HSE06's energy and levels on r²SCAN+rVV10's orbitals, without self-consistency. It hasn't been checked against measurements. A search with twice the effort, from another seed, found a lower form, by over 0.02 J/m², in 3 of 34 films with an ending or moved ions that keep their phase. The largest gain was 0.09 J/m², or 8% of their mean surface energy. The records give the forms so found, but a film with no such start may have missed as much. With hydrogen on the faces, the levels depend on which of several nearly tied arrangements is lowest. In 33 of our first 94 watered films with several forms, those within 0.1 eV of each other differed by over 0.5 eV in the vacuum's step, and by up to 1.9 eV, or 30% of an ionisation energy."], "members": [{"member": "n = 1", "note": "A film that we count as having left this phase is 0.27 J/m² lower in r²SCAN+rVV10. Its faces have over 11 μC/cm² of uncancelled charge. Any faces with which it leaves its phase are passed over, so its faces needn't be those that it has at other thicknesses. The bare film that its change counts from is only metastable, 0.36 J/m² over one that has left the phase, in r²SCAN+rVV10.", "r²SCAN+rVV10": 65.0}, {"member": "n = 3", "note": "A film that we count as having left this phase is 0.01 J/m² lower in r²SCAN+rVV10. Its faces have over 11 μC/cm² of uncancelled charge. The bare film that its change counts from is only metastable, 0.36 J/m² over one that has left the phase, in r²SCAN+rVV10. Some of its molecules are on no cation, and its levels depend on how those are turned, so they aren't compared.", "r²SCAN+rVV10": 64.0}]}]}